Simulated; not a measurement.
{"formula": "Co2S3", "space_group": "P-31c", "property": "band gap", "method": {"name": "HSE06, without phonons or spin–orbit coupling", "program": "dft", "known_error": "In our tests HSE06 left no gap in two magnets that are measured to have one of about 1 eV or more."}, "notes": ["The calculation keeps the crystal's symmetry, so it could miss a gap that needs orbitals or charges to order, or atoms to pair.", "The remaining notes are on the crystal's structure and ground state.", "Without a U, r²SCAN can turn an insulating sulfide or selenide with moments into a metal, as r²SCAN did GaV₄S₈ in our tests, though most such metals had no gap in HSE06 either.", "r²SCAN can give a metal moments that are too large, or that the real one lacks, and can choose the wrong order."], "caution": "The crystal's structure or ground state is in some doubt; see the notes after the results.", "values": {"band_gap_eV": 0.0}, "structure": {"cell": {"a": 5.816, "c": 10.138}, "sites": [["Co", "2b", 0, 0, 0], ["Co", "2c", "1/3", "2/3", 0.25], ["Co", "4f", "1/3", "2/3", 0.5093], ["S", "12i", 0.0078, 0.3374, 0.1131]], "relaxed_in": "r²SCAN", "starting_structure": "a guess, made by putting other elements into a known structure and scaling its cell"}, "ground_state": {"method": "r²SCAN", "program": "dft", "energy_above_hull_meV_per_atom": 56, "band_gap_eV": 0.0, "magnetic_order": "antiferromagnetic", "kind_of_order_is_decided_in_this_method": false}, "notes_on_the_results": {"notes": ["The remaining notes are on the crystal's structure and ground state.", "Another structure of this formula, one from the Materials Project in space group R-3c, lies 32 meV per atom below the crystal.", "The magnetic order is undecided, since the lowest states are too close to rank with confidence."]}, "run_times": {"this_property": ["HSE06 single point with band energies (20 atoms, 75 k-points, bands at 8 k-points, spin-polarised): 4.8 min on 16 vCPUs (Intel Xeon).", "HSE06 single point with band energies (20 atoms, 75 k-points, bands at 8 k-points, spin-polarised): 3.2 min on 32 vCPUs (Intel Xeon).", "PBEsol+U single point, 2 runs (20 atoms, 12 k-points, spin-polarised): 10 to 11 s each on 4 vCPUs (Intel Xeon).", "PBEsol+U search for the lowest filling of the orbitals (20 atoms, 12 k-points, spin-polarised, light settings): 47 s on 4 vCPUs (Intel Xeon).", "Together these used 3.1 vCPU-hours."]}}